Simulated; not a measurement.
{"formula": "Sc2AlCrO6", "space_group": "R3", "property": "refractive index and optical absorption", "method": {"name": "r²SCAN+U by independent particles, moved to HSE06's gap, without excitons, local fields, phonons or spin–orbit coupling", "program": "dft", "known_error": "We have no test on magnets, and in our tests on 54 other crystals with direct gaps over 1.2 eV, it missed the refractive index measured below the gap by 3% on average."}, "notes": ["In a magnet one shift for all transitions is crude, and those within an ion's own shell, which colour many such crystals, are missing.", "The onsets share the error of HSE06's gap. In our tests on 44 magnetic insulators of 3d metals, HSE06 missed the measured gap, mostly an edge of absorption, by 0.7 eV on average, and was usually too wide.", "The remaining notes are on the crystal's structure and ground state.", "In our tests on oxides, the gap in r²SCAN with a U missed measured ones by 0.5 eV on average, and was about as often too wide as too narrow.", "r²SCAN+U can choose the wrong magnetic order, or give one to a crystal that really has none."], "values": {"refractive_index_at_long_wavelengths": 2.0, "electronic_permittivity": 3.99, "refractive_index_at_589_nm": 2.03, "refractive_index_at_589_nm_by_polarisation": {"across c": 2.05, "along c": 2.0}, "birefringence_at_long_wavelengths": 0.05, "birefringence_at_589_nm": 0.053, "abbe_number": 41, "onset_of_direct_absorption_at_1_per_μm_eV": 5.27, "onset_above_band_gap_eV": 0.04, "onset_of_direct_absorption_at_10_per_μm_eV": 6.42, "direct_absorption_at_589_nm_per_μm": 0, "efficiency_of_an_ideal_solar_cell_0.5_μm_thick_by_direct_absorption_percent": 0.0}, "structure": {"cell": {"a": 5.119, "c": 13.447}, "sites": [["Sc", "3a", 0, 0, 0], ["Sc", "3a", 0, 0, 0.4986], ["Al", "3a", 0, 0, 0.2126], ["Cr", "3a", 0, 0, 0.7104], ["O", "9b", 0.0508, 0.3423, 0.281], ["O", "9b", 0.0583, 0.6999, 0.7842]], "relaxed_in": "r²SCAN+U (U = 1 eV on Cr)", "starting_structure": "a calculated one from the Alexandria database"}, "ground_state": {"method": "r²SCAN+U", "program": "dft", "energy_above_hull_meV_per_atom": 52, "magnetic_order": "antiferromagnetic"}, "notes_on_the_results": {"notes": ["Every transition is moved up by 1.51 eV, which makes the least direct gap 5.24 eV, as in HSE06. That is also its band gap, to within 0.02 eV.", "The transition across r²SCAN+U's least direct gap is weak: its Kane energy 2|p|²/m is 0.02 eV, as a mean over polarisations (0.01 across c and 0.02 along c). The first transition at that point whose mean Kane energy is 1 eV or more lies 1.90 eV higher.", "The polarisations' onsets lie close together: their spread, from where one reaches 1 per μm to where all do, is 0.01 eV.", "Up to 12 eV, the mean ε₂, smoothed, has peaks of 0.50 at 5.6 eV, 6.4 at 8.5 eV and 7.3 at 10.1 eV."]}, "run_times": {"this_property": ["HSE06 single point (20 atoms, 32 k-points, spin-polarised): 28 s on 16 vCPUs (AMD EPYC).", "r²SCAN+U single point with independent-particle optics, 2 runs (20 atoms, 256 k-points, spin-polarised): 96 s (1 k-point for the optics, 61 empty bands) and 21 min (80 empty bands) on 16 vCPUs (AMD EPYC).", "Together these used 6.3 vCPU-hours."]}}